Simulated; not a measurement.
{"formula": "GaTe", "space_group": "C2/m", "property": "relaxed structure and ground state", "method": {"name": "LAK", "program": "VASP 6.6.1", "in_general": "The crystal is relaxed with density functional theory in VASP, a plane-wave PAW code, using LAK, a meta-GGA functional, with spin. DFT starts from a learned potential's guess (PET-MAD or PET-OMat) where that lies near the starting structure, and from the starting structure too where the guess goes far. A few collinear magnetic orders are tried wherever a moment survives, and the relaxation keeps the starting symmetry unless such an order lowers it. All this is at 0 K, for perfectly ordered crystals, without zero-point energy, spin–orbit coupling, a Hubbard U or long-range dispersion forces. VASP gives the energies, forces and stresses, and our own optimiser moves the atoms and the cell, with the stress corrected for the finite cutoff.", "caveats": ["Spin–orbit coupling, which is left out, may narrow this gap. In our tests on 257 tellurides, pooled over methods from PBE and r²SCAN to hybrids and G₀W₀, it took 0.2 eV off the gap in the median, and up to 0.6."]}, "structure": {"cell": {"a": 18.285, "b": 4.183, "c": 10.956, "beta": 106.08}, "sites": [["Ga", "4i", 0.0627, 0, 0.0814], ["Ga", "4i", 0.2627, 0, 0.6977], ["Ga", "4i", 0.3643, 0, 0.5887], ["Te", "4i", 0.0414, 0, 0.3207], ["Te", "4i", 0.3355, 0, 0.3326], ["Te", "4i", 0.3467, 0, 0.9445]], "relaxed_in": "LAK", "starting_structure": "a measured one from the Crystallography Open Database", "before_relaxation": {"space_group": "C2/m", "cell": {"a": 17.404, "b": 4.077, "c": 10.458, "beta": 104.44}, "sites": [["Ga", "4i", 0.0632, 0, 0.0827], ["Ga", "4i", 0.2589, 0, 0.6994], ["Ga", "4i", 0.3626, 0, 0.5809], ["Te", "4i", 0.0403, 0, 0.3274], ["Te", "4i", 0.3417, 0, 0.3223], ["Te", "4i", 0.3434, 0, 0.9487]]}}, "values": {"volume_Å3_per_atom": 33.55, "density_g_per_cm3": 4.88, "formation_energy_eV_per_atom": -0.459, "band_gap_eV": 1.3, "least_direct_gap_eV": 1.3, "magnetic_order": "none"}, "measured": ["Measured at an unlisted temperature: a = 17.404 Å, b = 4.077 Å, c = 10.458 Å and β = 104.44° (Julien-Pouzol et al., Acta Crystallographica B 35, 2848, 1979; COD 2107252). The relaxed volume is 12.1% larger. In the measured cell, the relaxed fractional coordinates put every atom within 0.17 Å of its measured place."], "notes_on_the_results": {"notes": ["Relaxed GaTe: space group C2/m, 12 atoms in the primitive cell, 33.55 Å³ per atom, 4.88 g/cm³", "Neighbours: Ga1 has 1 Ga at 2.48 Å and 3 Te (2 at 2.73 and 1 at 2.75 Å) [GaTe₃, with angles of 100 and 110°]. Ga2 has 1 Ga at 2.47 Å and 3 Te at 2.72 Å [GaTe₃, with angles of 101 and 107°]. Ga3 has 1 Ga at 2.47 Å and 3 Te (1 at 2.71 and 2 at 2.72 Å) [GaTe₃, with angles of 101 and 107°]. Te1 has 3 Ga (2 at 2.72 and 1 at 2.75 Å). Te2 has 3 Ga (1 at 2.71 and 2 at 2.72 Å). Te3 has 3 Ga (1 at 2.72 and 2 at 2.73 Å).", "The strongest bonds, judged by their lengths, form layers, and the shortest contact between those is Te–Te at 4.31 Å.", "DFT ends in this structure both from the starting structure and from a learned potential's guess.", "Formation energy: −0.459 eV per atom, from α-Ga (space group Cmce) and trigonal Te (space group P3_121).", "Magnetism: no moments survive from a start with parallel spins.", "Band gap (LAK): 1.30 eV, direct, at the zone-boundary point k = (1, 0, −0.5). Spin–orbit coupling, which is left out, may narrow this gap. In our tests on 257 tellurides, pooled over methods from PBE and r²SCAN to hybrids and G₀W₀, it took 0.2 eV off the gap in the median, and up to 0.6. Here k is in the reciprocal axes of the conventional cell."]}, "run_times": {"this_calculation": ["VASP, LAK single point, 2 runs (12 atoms, 15 k-points, spin-polarised, light settings): 7.3 to 8.2 min each on 4 vCPUs (AMD EPYC).", "The learned potential PET-OMat, finite-difference Hessian to precondition DFT's relaxation, 3 runs (12 atoms): 10 to 11 s each on 4 vCPUs (AMD EPYC), summing to 32 s.", "VASP, LAK relaxation, 3 runs (12 atoms): from 20 min (10 k-points, 11 steps) to 26 min (60 k-points, 12 steps) on 16 vCPUs (AMD EPYC), summing to 68 min.", "VASP, LAK single point with band energies (12 atoms, 24 k-points, bands at 91 k-points): 11 min on 16 vCPUs (Intel Xeon).", "Together these used 22 vCPU-hours."]}}